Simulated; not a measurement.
{"formula": "Mn3O4", "space_group": "I4_1/amd", "property": "formation and cohesive energy", "units": {"formation energy": "eV per atom", "cohesive energy": "eV per atom"}, "notes": ["The measured volume is a single paper's, mostly at room temperature, and other papers' can differ from it by 1 or 2%.", "These energies are for 0 K, without zero-point motion, and without spin–orbit coupling unless their method names it.", "The starting structure is a measured one from the Crystallography Open Database, with 14 atoms in the primitive cell.", "The ground states with a U are in r²SCAN+U (U = 1.7 eV on Mn) and PBE+U (U = 3.9 eV on Mn).", "Each ground state has the lowest of a few collinear magnetic orders, which needn't be the real crystal's.", "A method without structure_from relaxed the crystal itself. Its time sums all of its runs on this crystal, with any search of magnetic orders. A method with structure_from starts from that ground state, whose runs its time leaves out, and so does one with relaxed_again_from, which then relaxes the crystal by its own method. Runs on elements and free atoms, which many crystals share, are mostly left out too. Machines differ, so like runs' times can differ severalfold. K-points are counted before symmetry."], "calculated": {"learned potentials": [{"method": "PET-OMATPES (a learned potential that was trained on r²SCAN), at its own relaxed structure and not DFT's", "program": "UPET 0.3.1; MACE 0.3.16; ASE 3.30", "values": {"formation energy": -2.096}, "vCPU_hours": 1.4, "longest_run": "The learned potentials MACE-MPA-0, PET-MAD, PET-OMat and PET-OMATPES, relaxation in each (42 atoms): 3.2 min on 4 vCPUs (AMD EPYC)"}], "GGAs": [{"method": "BLYP", "program": "our DFT code", "values": {"formation energy": -1.766}, "magnetic_order": "antiferromagnetic", "vCPU_hours": 13, "longest_run": "Our DFT code, BLYP relaxation (28 atoms, 64 k-points, spin-polarised, 9 steps): 9.2 min on 16 vCPUs (Intel Xeon)"}, {"method": "PBE", "program": "VASP 6.6.1", "values": {"formation energy": -1.608}, "magnetic_order": "antiferromagnetic"}, {"method": "PBE", "program": "our DFT code", "values": {"formation energy": -1.607}, "magnetic_order": "antiferromagnetic", "vCPU_hours": 3.3, "longest_run": "Our DFT code, PBE relaxation (14 atoms, 5×5×5 k-mesh, spin-polarised, 9 steps): 2.7 min on 16 vCPUs (Intel Xeon)"}, {"method": "PBEsol", "program": "our DFT code", "values": {"formation energy": -1.576}, "magnetic_order": "antiferromagnetic", "vCPU_hours": 6.1, "longest_run": "Our DFT code, PBEsol relaxation (28 atoms, 75 k-points, spin-polarised, 8 steps): 4.7 min on 16 vCPUs (Intel Xeon)"}, {"method": "PBEsol", "program": "VASP 6.6.1", "values": {"formation energy": -1.579}, "magnetic_order": "antiferromagnetic"}, {"method": "revPBE", "program": "our DFT code", "values": {"formation energy": -1.54}, "magnetic_order": "antiferromagnetic", "vCPU_hours": 4.8, "longest_run": "Our DFT code, revPBE relaxation (28 atoms, 64 k-points, spin-polarised, 8 steps): 3.5 min on 16 vCPUs (Intel Xeon)"}, {"method": "RPBE", "program": "our DFT code", "values": {"formation energy": -1.555}, "magnetic_order": "antiferromagnetic", "vCPU_hours": 5.5, "longest_run": "Our DFT code, RPBE relaxation (28 atoms, 75 k-points, spin-polarised, 8 steps): 5.8 min on 16 vCPUs (Intel Xeon)"}], "GGAs with dispersion forces": [{"method": "BEEF-vdW", "program": "VASP 6.6.1", "values": {"formation energy": -1.747}, "magnetic_order": "antiferromagnetic"}, {"method": "optB86b-vdW", "program": "VASP 6.6.1", "values": {"formation energy": -1.762}, "magnetic_order": "antiferromagnetic"}, {"method": "optB88-vdW", "program": "VASP 6.6.1", "values": {"formation energy": -1.857}, "magnetic_order": "antiferromagnetic"}, {"method": "PBE+D3", "program": "our DFT code", "caution": "Some of these results are doubtful; see the notes after them.", "values": {"formation energy": -1.661}, "magnetic_order": "antiferromagnetic", "vCPU_hours": 4.0, "longest_run": "Our DFT code, PBE+D3 relaxation (28 atoms, 64 k-points, spin-polarised, 8 steps): 3.5 min on 16 vCPUs (Intel Xeon)", "notes_on_the_results": {"notes": ["D3's coefficients change steeply with this crystal's size, which may have given it a false cell, energy, modulus or magnetic order."]}}, {"method": "rev-vdW-DF2", "program": "VASP 6.6.1", "values": {"formation energy": -1.745}, "magnetic_order": "antiferromagnetic"}, {"method": "revPBE+D3", "program": "our DFT code", "caution": "Some of these results are doubtful; see the notes after them.", "values": {"formation energy": -1.618}, "magnetic_order": "antiferromagnetic", "vCPU_hours": 6.7, "longest_run": "Our DFT code, revPBE+D3 single point (28 atoms, 128 k-points, spin-polarised): 4.9 min on 16 vCPUs (Intel Xeon)", "notes_on_the_results": {"notes": ["D3's coefficients change steeply with this crystal's size, which may have given it a false cell, energy, modulus or magnetic order."]}}, {"method": "rVV10", "program": "VASP 6.6.1", "values": {"formation energy": -1.777}, "magnetic_order": "antiferromagnetic"}, {"method": "vdW-DF-cx", "program": "VASP 6.6.1", "values": {"formation energy": -1.694}, "magnetic_order": "antiferromagnetic", "notes_on_the_results": {"notes": ["Its formation energy is from antiferromagnetic fcc Mn (space group Fm-3m, not its usual form) and O₂ molecules."]}}, {"method": "vdW-DF2", "program": "VASP 6.6.1", "values": {"formation energy": -1.965}, "magnetic_order": "antiferromagnetic"}, {"method": "vdW-DF3-opt2", "program": "VASP 6.6.1", "values": {"formation energy": -1.765}, "magnetic_order": "antiferromagnetic", "notes_on_the_results": {"notes": ["Its formation energy is from antiferromagnetic fcc Mn (space group Fm-3m, not its usual form) and O₂ molecules."]}}, {"method": "BEEF-vdW, with its ensemble's spread", "program": "VASP 6.6.1", "relaxed_again_from": "r²SCAN+U", "magnetic_order_of_its_ground_state": "antiferromagnetic", "uncertainty_of_the_calculation": {"formation energy": 0.29}, "values": {"formation energy": -1.747}}], "meta-GGAs": [{"method": "LAK", "program": "VASP 6.6.1", "values": {"formation energy": -2.182}, "magnetic_order": "antiferromagnetic"}, {"method": "MS2", "program": "VASP 6.6.1", "values": {"formation energy": -1.866}, "magnetic_order": "antiferromagnetic, undecided", "notes_on_the_results": {"notes": ["Its formation energy is from antiferromagnetic distorted δ-Mn (space group I4/mmm, not its usual form) and O₂ molecules."]}}, {"method": "revTPSS", "program": "VASP 6.6.1", "notes": ["In our tests this functional took one or more elements, which it isn't run on, to energies that seem too low by over 0.1 eV per atom. A compound could do the same."], "values": {"formation energy": -1.652}, "magnetic_order": "antiferromagnetic"}, {"method": "r²SCAN", "program": "our DFT code", "notes": ["Its formation energy is from antiferromagnetic δ-Mn (space group Im-3m, lower in r²SCAN than its usual form) and O₂ molecules."], "values": {"formation energy": -2.083, "cohesive energy": 5.09}, "magnetic_order": "antiferromagnetic", "vCPU_hours": 5.8, "longest_run": "Our DFT code, r²SCAN relaxation (28 atoms, 36 k-points, spin-polarised, 9 steps): 7.6 min on 16 vCPUs (Intel Xeon)"}, {"method": "r²SCAN", "program": "VASP 6.6.1", "notes": ["Its formation energy is from antiferromagnetic δ-Mn (space group Im-3m, lower in r²SCAN than its usual form) and O₂ molecules."], "values": {"formation energy": -2.094, "cohesive energy": 5.08}, "magnetic_order": "antiferromagnetic"}, {"method": "r²SCAN", "program": "ABINIT 10.8.3", "notes": ["Its formation energy is from antiferromagnetic δ-Mn (space group Im-3m, lower in r²SCAN than its usual form) and O₂ molecules.", "With this program's PAW files, the formation energies of some oxides, nitrides and fluorides lay 0.04 to 0.07 eV per atom from another program's in tests."], "values": {"formation energy": -2.066}, "magnetic_order": "antiferromagnetic"}, {"method": "r²SCAN+D3", "program": "our DFT code", "caution": "Some of these results are doubtful; see the notes after them.", "values": {"formation energy": -2.117}, "magnetic_order": "antiferromagnetic", "vCPU_hours": 5.3, "longest_run": "Our DFT code, r²SCAN+D3 relaxation (28 atoms, 36 k-points, spin-polarised, 7 steps): 3.0 min on 16 vCPUs (Intel Xeon)", "notes_on_the_results": {"notes": ["D3's coefficients change steeply with this crystal's size, which may have given it a false cell, energy, modulus or magnetic order."]}}, {"method": "r²SCAN+D4", "program": "our DFT code", "values": {"formation energy": -2.147}, "magnetic_order": "antiferromagnetic", "vCPU_hours": 8.8, "longest_run": "Our DFT code, r²SCAN+D4 relaxation (28 atoms, 36 k-points, spin-polarised, 17 steps): 13 min on 16 vCPUs (Intel Xeon)"}, {"method": "r²SCAN+rVV10", "program": "our DFT code", "values": {"formation energy": -2.125, "cohesive energy": 5.24}, "magnetic_order": "antiferromagnetic", "vCPU_hours": 5.0, "longest_run": "Our DFT code, r²SCAN+rVV10 relaxation (28 atoms, 75 k-points, spin-polarised, 7 steps): 4.2 min on 16 vCPUs (Intel Xeon)", "notes_on_the_results": {"notes": ["Its formation energy is from antiferromagnetic δ-Mn (space group Im-3m, lower in r²SCAN+rVV10 than its usual form) and O₂ molecules."]}}, {"method": "SCAN", "program": "VASP 6.6.1", "values": {"formation energy": -2.075}, "magnetic_order": "antiferromagnetic"}], "functionals with a Hubbard U": [{"method": "PBE+U", "program": "our DFT code", "is_fitted_to_such_measurements": true, "notes": ["The reference energies of O₂, F₂, Cl₂ and each metal with a U, and most values of U, were fitted to measured formation enthalpies, which may have included this crystal's."], "values": {"formation energy": -2.021}, "magnetic_order": "antiferromagnetic", "vCPU_hours": 2.2, "longest_run": "Our DFT code, PBE+U single point with band energies (14 atoms, 245 k-points, bands at 100 k-points, spin-polarised): 79 s on 16 vCPUs (Intel Xeon)"}, {"method": "r²SCAN+U", "program": "our DFT code", "is_fitted_to_such_measurements": true, "notes": ["The reference energies of O₂, F₂, Cl₂ and each metal with a U, and most values of U, were fitted to measured formation enthalpies, which may have included this crystal's."], "values": {"formation energy": -2.061}, "magnetic_order": "antiferromagnetic", "vCPU_hours": 3.8, "longest_run": "Our DFT code, r²SCAN+U single point with band energies (14 atoms, 245 k-points, bands at 100 k-points, spin-polarised): 3.3 min on 16 vCPUs (Intel Xeon)"}], "hybrid functionals": [{"method": "B3LYP", "program": "our DFT code", "values": {"formation energy": -2.137}, "magnetic_order": "antiferromagnetic", "vCPU_hours": 14, "longest_run": "Our DFT code, B3LYP relaxation (14 atoms, 32 k-points, spin-polarised, 6 steps): 19 min on 16 vCPUs (Intel Xeon)"}, {"method": "HSE06", "program": "our DFT code", "values": {"formation energy": -1.972}, "magnetic_order": "antiferromagnetic", "vCPU_hours": 14, "longest_run": "Our DFT code, HSE06 relaxation (14 atoms, 32 k-points, spin-polarised, 6 steps): 12 min on 16 vCPUs (Intel Xeon)"}, {"method": "HSEsol", "program": "our DFT code", "values": {"formation energy": -2.058}, "magnetic_order": "antiferromagnetic", "vCPU_hours": 11, "longest_run": "Our DFT code, r²SCAN relaxation (28 atoms, 36 k-points, spin-polarised, 9 steps): 7.6 min on 16 vCPUs (Intel Xeon)"}, {"method": "PBE0", "program": "our DFT code", "values": {"formation energy": -1.989}, "magnetic_order": "antiferromagnetic", "vCPU_hours": 20, "longest_run": "Our DFT code, PBE0 relaxation (14 atoms, 32 k-points, spin-polarised, 6 steps): 27 min on 16 vCPUs (Intel Xeon)"}, {"method": "r²SCAN0", "program": "our DFT code", "values": {"formation energy": -2.144}, "magnetic_order": "antiferromagnetic", "vCPU_hours": 9.8, "longest_run": "Our DFT code, r²SCAN relaxation (28 atoms, 36 k-points, spin-polarised, 9 steps): 7.6 min on 16 vCPUs (Intel Xeon)"}, {"method": "r²SCANh", "program": "our DFT code", "values": {"formation energy": -2.129}, "magnetic_order": "antiferromagnetic", "vCPU_hours": 11, "longest_run": "Our DFT code, r²SCAN relaxation (28 atoms, 36 k-points, spin-polarised, 9 steps): 7.6 min on 16 vCPUs (Intel Xeon)"}], "the RPA": [{"method": "RPA", "program": "VASP 6.6.1", "structure_from": "r²SCAN+U", "magnetic_order_of_its_ground_state": "antiferromagnetic", "qualified_as": {"formation energy": "from α-Mn and O₂ molecules"}, "uncertainty_of_the_calculation": {"formation energy": 0.07, "cohesive energy": 0.08}, "notes": ["In our tests on six magnetic compounds with O, S or F and no f element, VASP's RPA missed the measured formation enthalpies by 0.05 eV per atom on average (r²SCAN by 0.08), and bound one of them markedly too weakly.", "The RPA's orbitals, r²SCAN's and not PBEsol's, were chosen here partly because they matched measured energies and volumes slightly better, in tests that may have included this crystal."], "values": {"formation energy": -2.06, "cohesive energy": 4.51}}]}, "without_a_value": [{"methods": ["AM05 in VASP"], "why": "It ran, and gave no value of this that we count. Its report says: Elemental O couldn't be calculated in AM05, so there is no formation energy."}, {"methods": ["r²SCAN-L in VASP"], "why": "Our set-up doesn't run it."}, {"methods": ["OFR2 in VASP"], "why": "Our set-up doesn't run it."}, {"methods": ["AFQMC on cohesion"], "why": "Our set-up doesn't run it: As it's set up here, AFQMC walks closed shells at one k-point, so it takes only an insulator without moments, and this crystal isn't one."}, {"methods": ["diffusion Monte Carlo on cohesion"], "why": "Our set-up doesn't run it: As it's set up here, diffusion Monte Carlo takes only an insulator without moments, and this crystal isn't one."}], "notes_on_the_results": {"notes_on_several_methods": [{"methods": ["BLYP", "PBE", "PBEsol", "revPBE", "RPBE", "BEEF-vdW"], "note": "Its formation energy is from α-Mn (space group I-43m, taken as ferrimagnetic, unlike the real metal) and O₂ molecules."}, {"methods": ["optB86b-vdW", "optB88-vdW", "PBE+D3", "rev-vdW-DF2", "revPBE+D3", "rVV10", "vdW-DF2", "revTPSS"], "note": "Its formation energy is from antiferromagnetic γ-Mn (space group I4/mmm, not its usual form) and O₂ molecules."}, {"methods": ["LAK", "r²SCAN+D3", "r²SCAN+D4", "SCAN", "B3LYP", "HSE06", "HSEsol", "PBE0", "r²SCAN0", "r²SCANh"], "note": "Its formation energy is from antiferromagnetic δ-Mn (space group Im-3m, not its usual form) and O₂ molecules."}]}}